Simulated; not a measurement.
{"formula": "Ni3N", "space_group": "P6_322", "property": "barrier to an atom's migration", "of": {"atom": "N", "mechanism": "vacancy", "path": "the easiest"}, "method": {"name": "r²SCAN in a supercell, on paths from nudged elastic bands in the learned potential PET-MAD", "program": "The DFT code, with UPET 0.3.1 and ASE 3.30 for the paths", "known_error": ""}, "notes": ["The barrier is the least energy, above the lowest form of one isolated vacancy, at which the hops that were found join into an endless path. The energy to make the vacancy, its binding to other defects, and zero-point motion are left out.", "The supercell has 72 atoms and repeats every 9.0 Å, with the crystal's lattice held. The vacancy is neutral, since the crystal is a metal.", "The potential's own figures and the size corrections come from structures that the learned potential PET-MAD relaxed and DFT didn't. The potential was trained on r²SCAN.", "Each energy has its own size correction, for the strain between the defect and its periodic copies, which the potential finds in a cell of 288 atoms.", "The search follows a limited number of forms and hops, and can miss a lower path.", "Fixed settings of the search for hops, unless a run says otherwise: BFGS relaxes the defect's forms to 0.015 eV/Å or for 150 steps, whichever comes first. Each hop is first relaxed halfway along, in up to 5 of the roomiest ways past the atoms in between. Only hops that may bear on a barrier, and a few more, get a band, by one of those ways. Another way gets one only if its middle lies below that band's top, so a lower way can be missed. A band starts with 5 to 9 images between its ends, and has springs of 1 eV/Å² and the improved tangent. FIRE moves it to 0.3 eV/Å or for 25 steps, and then, with its top image climbing and looser limits for the others, to 0.04 eV/Å or for 80 steps. A band that passes a resting place is split there. A top image that hasn't settled is then moved on its own, by BFGS. A hop is given up if its ends relax to other places, if over 0.12 eV/Å is left on its top image, or if an atom jumps over 2.2 Å between images. In a larger cell BFGS relaxes each form and saddle to 0.01 eV/Å or for 110 steps, with a saddle kept from moving along its unstable mode, or along its band if none is found. It counts as lost there if its fastest atom's distance to one of its 4 nearest neighbours changes by over 0.3 Å. Any band still running 120 minutes into the search is stopped, and so is any relaxation at 180 minutes.", "Fixed settings of the denser bands in PET-MAD: up to 12 hops that still have no saddle, and may decide the easiest path or the barrier that was asked for, get such bands from two starts, and keep the lower. Those have 7 to 35 images between their ends, whatever number the run has set, and springs of 5 eV/Å². FIRE moves them whole for up to 250 steps, and only then do their top images climb, by BFGS. They are given up 220 minutes into the search, and in this potential the search's other two limits on time are 180 minutes longer than usual.", "Fixed settings of DFT's correction of a hop: it takes up to 10 quasi-Newton steps, which start from the potential's force constants and move no atom over 0.2 Å. They end once the next is predicted to change the energy by under 0.02 eV, or 0.06 after the last that is allowed, and that change is added. A saddle whose first forces reach 0.15 eV/Å (rms) is also tested by a step off it, if any step is left."], "values": {"barrier_eV": 1.26, "path_crosses_the_crystal": "in all three directions", "hops_calculated_in_DFT": [{"between": "two N sites", "length_Å": 3.39, "saddle_above_the_lowest_form_eV": 1.26}], "neighbours_of_the_moving_atom": {"at_the_limiting_saddle": "3 Ni at 1.71 to 1.78 Å", "nearest_other_atom_there": "Ni at 2.02 Å", "nearest_Ni_there_had_they_not_moved": "1.36 to 1.69 Å", "nearest_Ni_when_it_is_on_its_lattice_site": "6 at 1.86 Å"}, "size_correction_in_the_barrier_eV": 0.0, "by_the_learned_potential_alone": {"barrier_eV": 1.35, "energies_along_the_limiting_hop_without_size_correction_eV": [0.0, 0.56, 1.35, 1.03, 0.7, 1.02, 1.35, 0.59, 0.0], "limiting_hop_bows_by_Å": 0.7}}, "structure": {"cell": {"a": 4.574, "c": 4.238}, "sites": [["Ni", "6g", 0.329, 0, 0], ["N", "2c", "1/3", "2/3", 0.25]], "relaxed_in": "r²SCAN", "starting_structure": "a calculated one from the Materials Project"}, "ground_state": {"method": "r²SCAN", "program": "dft", "energy_above_hull_meV_per_atom": 31, "magnetic_order": "none"}, "notes_on_the_results": {"notes": ["In the potential, and before any correction for the cell's size, the limiting hop has a resting place on the way, 0.66 eV below the saddle.", "On the potential's vacancy and saddle, r²SCAN found forces of 0.08 eV/Å (rms). Relaxing them in r²SCAN moved atoms by up to 0.07 Å. That took 1 step for the vacancy and 1 step for the saddle.", "Of 3 candidate hops, the potential has a finished band for each. With no correction for the cell's size, it has the limiting hop's top at 1.35 eV. The lowest hops that this calculation left to the potential are one of 4.57 Å along a, with its top at 1.90 eV; one of 4.24 Å along c, at 2.37 eV.", "In the supercell the potential has 1.35 eV for the saddle that limits its own easiest path, and on the same structures, with no atom moved, a second potential, PET-OMat, has 1.29 eV."]}, "run_times": {"this_property": ["The learned potential PET-MAD, relaxations and nudged elastic bands for a vacancy's hops, then single points of the smaller cell in PET-OMat (71 atoms, at least 3 paths, minima and saddles relaxed again with 287 atoms): 19 min on 16 vCPUs (Intel Xeon).", "The learned potential PET-MAD, finite-difference Hessian to precondition DFT's steps, 2 runs (71 atoms): 94 s to 1.7 min each on 4 vCPUs (AMD EPYC).", "r²SCAN single point, 2 runs (71 atoms, 100 k-points): 2.0 to 3.4 min each on 16 vCPUs (AMD EPYC).", "r²SCAN single point, 2 runs (71 atoms, 100 k-points): 79 s to 3.4 min each on 16 vCPUs (AMD EPYC).", "Together these used 8.0 vCPU-hours."]}}